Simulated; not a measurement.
{"formula": "Rb2GeCl4F2", "space_group": "C2/m", "property": "orbital make-up of the electronic states", "method": {"name": "r²SCAN+rVV10, with Löwdin's projections of the states", "program": "our DFT code", "known_error": "In our tests on 61 crystals, our DFT code and VASP agreed within 0.05 eV on a centre and 1 point on a share nine times in ten, but another choice of orbitals often changes a share by 10 to 60% of itself, and typically moves a centre by 0.1 eV, or by 0.3 for an early metal's d and 0.7 for a metal's p."}, "notes": ["Our DFT code projects the states on free atoms' orbitals, made orthogonal by Löwdin's method, and our own script averages over energy, so counts and shares are approximate.", "A shell's centre is the mean energy of the middle 80% of its filled states, over all its element's atoms, and its marks are the means around their 10% and 90% points. Its count includes its share of the bonds, so a formally empty shell has one too.", "What a shell has below the lowest energy that is counted, as in the 2s bands of N, O and F, is left out, so its count can be short.", "Energies are from the valence-band top, and states are counted down to −12 eV, or −17 for Rb 4p and Ge 4s. A shell may have gaps between its marks, so its centre is a mean and needn't be a level. Weight in a distant band can pull a mark far out, and the centre too.", "The shares of the highest filled and the lowest empty state are means over any states that are degenerate with them. Those within 0.3 eV can differ, since a flatter band nearby can outweigh that state.", "The rest of the states lies in shells that aren't named, such as most elements' outer s, or in no orbital, as between the atoms. Most metals' empty p shells aren't projected on, so their neighbours' counts and shares take in part of that weight.", "These states are calculated without spin–orbit coupling, which would split Rb 4p.", "The remaining notes are on the crystal's structure and ground state.", "The gap of a halide in r²SCAN+rVV10 is typically 25 to 35% too narrow, by our tests."], "structure": {"cell": {"a": 11.521, "b": 6.83, "c": 6.88, "beta": 126.59}, "sites": [["Rb", "4i", 0.2493, 0, 0.7103], ["Ge", "2a", 0, 0, 0], ["Cl", "8j", 0.0254, 0.2381, 0.7905], ["F", "4i", 0.1922, 0, 0.2336]], "relaxed_in": "r²SCAN+rVV10", "starting_structure": "a calculated one from the Alexandria database"}, "values": {"filled_shells": {"Rb 4p": {"electrons_per_atom": 6.0, "centre_eV": -8.42, "lower_mark_eV": -8.5, "upper_mark_eV": -8.4}, "Ge 4s": {"electrons_per_atom": 0.9, "centre_eV": -8.48, "lower_mark_eV": -14.6, "upper_mark_eV": -6.9}, "Ge 4p": {"electrons_per_atom": 1.0, "centre_eV": -4.17, "lower_mark_eV": -5.0, "upper_mark_eV": -2.3}, "Cl 3p": {"electrons_per_atom": 5.5, "centre_eV": -1.43, "lower_mark_eV": -3.5, "upper_mark_eV": -0.6}, "F 2p": {"electrons_per_atom": 5.6, "centre_eV": -3.3, "lower_mark_eV": -5.5, "upper_mark_eV": -1.8}}, "shares_within_0.3_eV_of_the_valence_band_top_percent": {"Cl 3p": 99, "the rest": 1}, "shares_within_0.3_eV_of_the_conduction_band_bottom_percent": {"Ge 4s": 39, "Cl 3p": 29, "F 2p": 12, "the rest": 19}, "shares_of_the_highest_filled_state_percent": {"Cl 3p": 100}, "shares_of_the_lowest_empty_state_percent": {"Ge 4s": 37, "Cl 3p": 27, "F 2p": 12, "the rest": 23}}, "ground_state": {"method": "r²SCAN+rVV10", "program": "our DFT code", "energy_above_hull_meV_per_atom": 33, "magnetic_order": "none"}, "notes_on_the_results": {"notes": ["The highest energy at which Rb 4p holds most of the states is −8.31 eV, and the next band begins 0.65 eV above that."]}, "run_times": {"this_property": ["Our DFT code, r²SCAN+rVV10 single point with density of states (9 atoms, 5×5×5 k-mesh, 12×12×12 k-mesh for the density of states): 29 s on 16 vCPUs (Intel Xeon)."]}}